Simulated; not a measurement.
{"formula": "InAlS3", "space_group": "Cmc2_1", "property": "large polarons", "method": {"name": "r²SCAN+rVV10, by Fröhlich's model and Feynman's solution of it, from the band masses, the Born charges and the vibrations at Γ, with the response to a field in r²SCAN", "program": "dft", "known_error": "In our tests on six simple semiconductors and halides, the electrons' coupling lay within 20% of the value that follows from measurements in five (listed by Devreese, arXiv:cond-mat/0004497) and was half of it in CuCl (whose measured phonon we took from memory), and holes, edges of d or f bands and compounds of Pb, Bi or Po weren't tested."}, "notes": ["Spin–orbit coupling is left out. Where an edge is made of the levels of In, other than s levels, it can change that carrier's mass severalfold, and the other values change with the mass.", "Masses are in electron masses, at the polar phonons' energy from each band edge, and α is the Fröhlich coupling. The model leaves out short-range forces, which can trap a carrier whatever its α.", "Here k is in the reciprocal vectors of the cell that is given.", "The remaining notes are on the crystal's structure and ground state.", "The gap in r²SCAN+rVV10 is typically 20 to 30% too narrow, by our tests."], "caution": "The crystal's structure or ground state is in some doubt; see the notes after the results.", "values": {"electron_frohlich_coupling": 1.04, "electron_polaron_binding_meV": 45, "electron_polaron_mass_m_e": 0.7, "hole_frohlich_coupling": 1.6, "hole_polaron_binding_meV": 71, "hole_polaron_mass_m_e": 1.7, "mean_longitudinal_polar_phonon_meV": 43}, "structure": {"cell": {"a": 3.756, "b": 18.111, "c": 6.151}, "sites": [["In", "4a", 0, 0.1163, 0], ["Al", "4a", 0, 0.3294, 0.0484], ["S", "4a", 0, 0.1085, 0.3883], ["S", "4a", 0, 0.2328, 0.7684], ["S", "4a", 0, 0.4346, 0.2968]], "relaxed_in": "r²SCAN+rVV10", "starting_structure": "a calculated one from the Alexandria database"}, "ground_state": {"method": "r²SCAN+rVV10", "program": "dft", "energy_above_hull_meV_per_atom": 77, "magnetic_order": "none"}, "notes_on_the_results": {"notes": ["ε∞ is 5.99 and ε₀ is 11.3, and 1/ε∞ − 1/ε₀, as a mean over directions, is 0.0775. The longitudinal polar modes that screen most lie between 25 and 52 meV.", "Electrons, at a point near k = (0, 1, 0.2): the conductivity mass is 0.58, and α uses ⟨√m⟩² = 0.55. Summed over the polar modes, α is 1.04, and with a mean phonon of 42 meV the length √(ħ/2mω) is 12.8 Å. The polaron is bound by 44.9 meV, and its mass is 0.70. Another valley at Γ, 0.12 eV further from the gap, is left out.", "Holes, at a point near k = (0.05, 0, 0): the conductivity mass is 1.2, and α uses ⟨√m⟩² = 1.3. Summed over the polar modes, α is 1.60, and with a mean phonon of 43 meV the length √(ħ/2mω) is 8.2 Å. The polaron is bound by 71.2 meV, and its mass is 1.7. With the band's anisotropy, the coupling adds to the polaron's mass, to first order, as α = 2.08 would in a round band. By direction and band, the masses run from about 0.45 to 2.7 or more, so one mass stands for them only roughly.", "Each band within 0.12 eV of an edge is calculated out to 0.4 Å⁻¹ from it, and interpolated smoothly between the calculated directions. The conductivity mass is from the carriers' mean squared speed in those bands, by Boltzmann's weights. Their kT is set to two fifths of the phonons' energy, so that a parabolic band's current would be carried at that energy.", "For the coupling and the range of masses, a band is taken as a parabola in each direction, which understates α and the polaron's mass where it flattens further out. Where it doesn't reach the phonons' energy, the parabola is fitted where it comes nearest to that, and is rough. In the coupling, a split-off band counts by its Boltzmann factor at 300 K, or is left out if it's over 0.04 eV away and flat in some direction. A polaron's mass is the conductivity mass times the factor that Feynman's whole solution gives for the ellipsoid that best fits its band.", "The remaining notes are on the crystal's structure and ground state.", "Another structure of this formula, one from the Materials Project in space group P6_1, lies 73 meV per atom below the crystal."]}, "run_times": {"this_property": ["r²SCAN+rVV10 finite-difference Γ-point phonons with their ground state (10 atoms, 80 k-points): 52 s on 16 vCPUs (Intel Xeon).", "r²SCAN DFPT permittivity and Born charges with their ground state (10 atoms, 80 k-points, further k-points of its own for the field's response): 17 s on 16 vCPUs (AMD EPYC).", "r²SCAN+rVV10 single point with band energies, 2 runs (10 atoms, 48 k-points): 5 s (bands at 105 k-points) and 5 s (bands at 99 k-points) on 16 vCPUs (AMD EPYC).", "r²SCAN+rVV10 single point with band energies, 3 runs (10 atoms, 48 k-points): from 10 s to 22 s (both of those: bands at 4 k-points) on 4 vCPUs (Intel Xeon), summing to 49 s.", "r²SCAN+rVV10 single point with band energies (10 atoms, 48 k-points, bands at 169 k-points): 55 s on 4 vCPUs (Intel Xeon).", "Together these used 28 vCPU-minutes."]}}